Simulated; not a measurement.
{"material": "amorphous Si₃₈Ba₃₅B₂₇ oxynitride with 19% N", "nominal_atomic_percent": {"B": 11.33, "Ba": 14.68, "N": 11.03, "O": 47.02, "Si": 15.94}, "how_its_cells_were_made": "The learned potential PET-MAD-S 1.6 cooled 6 melts of about 100 atoms (starting temperature 4100 to 4500 K) at 110 to 120 K/ps, with its pressure corrected to DFT's, to 45% of their starting temperature, and then to 300 K in a few ps. VASP, in r²SCAN+rVV10 without spin, then relaxed each glass's atoms and volume at 0 K. Springs kept the hot anions from pairing. So fast a quench leaves more disorder than a real glass has, and the composition may really crystallise or unmix.", "caution": "Some of these results are doubtful; see the notes after them.", "cells": 6, "density": {"method": "The volume that VASP's r²SCAN+rVV10 gave after the learned potential's quench.", "known_error": "It was 4% from the measured density (root mean square) in 45 oxide glasses and dense films.", "g_per_cm3": 3.83}, "thermal_conductivity": {"method": "Calculated by the harmonic theory of Allen and Feldman, in r²SCAN+rVV10 without spin, by our plane-wave PAW DFT code. That relaxed each cell's atoms again at its volume, to 0.003 eV/Å, and found its force constants by perturbation theory, at 500 eV and Γ. They were interpolated to 4×4×4 wavevectors, with the long-ranged forces of the Born charges. A mode's diffusivity sums its couplings to the others by the heat flux, and we gave that sum's delta function a Gaussian's standard deviation of 1.3 to 1.4 meV, which is four spacings of the lower half of the modes. The modes have Bose–Einstein statistics, and the structure is frozen at every temperature. Anharmonicity, the long free paths of sound waves, any electrons' heat and a film's interfaces are left out.", "known_error": "It usually reads low, and it failed its check on films. For about 55 bulk oxide glasses at room temperature, it gave a median 0.8 of the measured value, and 0.65 to 1.1 for eight in ten. About a quarter of those were measured as diffusivities, which we multiplied by our own heat capacities. For 19 oxide and nitride films the median was 0.8 too, but that range was 0.5 to 1.6, and it predicted the changes between one laboratory's films no better than assuming none. In–Zn and In–Ga–Zn oxides read 0.45 to 0.75, and no oxide of Hf or Zr could be checked. Other temperatures are nearly unchecked, and the cold values can be much lower still, as Si₃N₄'s was at 100 K.", "numerical_tests": "In tests on three to fourteen oxide cells each, other k-points, a higher cutoff or HSE06 moved the value at 300 K by under 2%. Twice the atoms moved Al₂O₃'s by 2%, and SiO₂'s by −1 ± 8%. VASP's force constants, with our own sum, agreed within 3% in two cells.", "cautions": ["Some of these results are doubtful; see the notes after them."], "at_300_k_w_per_m_k": 0.465, "its_standard_error_over_the_cells": 0.02, "by_cell_at_300_k_w_per_m_k": {"1": 0.481, "2": 0.529, "3": 0.421, "4": 0.439, "5": 0.425, "6": 0.493}, "thermal_diffusivity_at_300_k_mm2_per_s": 0.262, "by_temperature_w_per_m_k": {"100 K": 0.29, "150 K": 0.359, "200 K": 0.405, "250 K": 0.439, "300 K": 0.465, "400 K": 0.5, "500 K": 0.523, "600 K": 0.538}, "notes_on_the_results": {"cautions": ["In cells 1, 2, 3, 5 and 6, some interpolated modes away from Γ are imaginary, and are left out."]}}, "minimum_thermal_conductivity": {"method": "Cahill and Pohl's formula, for comparison, with the speeds of sound from Voigt's averages of VASP's r²SCAN+rVV10 elastic constants. For those a learned potential proposed how the ions follow a strain.", "known_error": "For about 75 oxides and nitrides, the value at 300 K was a median 1.0 times the measured one, and 0.7 to 1.6 for eight in ten. Such cells' Young's moduli average about a fifth under the measured ones, so the speeds are probably a tenth low.", "longitudinal_and_transverse_speeds_km_per_s": [4.35, 2.2], "at_300_k_w_per_m_k": 0.74, "at_high_temperature_w_per_m_k": 0.8}, "thermodynamics": {"method": "Our harmonic sums over the same r²SCAN+rVV10 modes of our DFT code, at constant volume.", "known_error": "They weren't checked against measurements. They leave out anharmonicity, expansion, the glass transition and the configurational entropy.", "heat_capacity_j_per_g_k": {"100 K": 0.218, "150 K": 0.299, "200 K": 0.364, "250 K": 0.418, "300 K": 0.463, "400 K": 0.531, "500 K": 0.577, "600 K": 0.609}, "vibrational_entropy_at_300_k_j_per_k_and_mole_of_atoms": 19.2, "zero_point_energy_mev_per_atom": 92.8}, "vibrations": {"method": "Our sums over the same harmonic r²SCAN+rVV10 modes and Allen–Feldman diffusivities of our DFT code, with the cells pooled. A participation ratio is 1 where all atoms share a mode's energy equally.", "known_error": "They weren't checked against measurements. In four cells of various glasses, VASP's wavenumbers agreed within about 5 cm⁻¹ (root mean square). So small a cell describes the lowest band poorly, and overstates a localised mode's participation ratio.", "columns": ["per cent of the modes", "their mean diffusivity in mm²/s", "per cent of the conductivity at 300 K", "their mean participation ratio at Γ", "per cent of the infrared intensity at Γ, by the Born charges of every cell"], "by_wavenumber_per_cm": {"0 to 200": [30.0, 0.367, 63.4, 0.26, 6.2], "200 to 400": [19.8, 0.21, 20.8, 0.31, 5.6], "400 to 600": [16.1, 0.165, 10.3, 0.27, 10.1], "600 to 800": [10.9, 0.112, 3.1, 0.17, 8.5], "800 to 1000": [10.2, 0.097, 1.4, 0.12, 24.4], "1000 to 1200": [7.5, 0.125, 0.9, 0.1, 21.9], "1200 to 1400": [3.1, 0.06, 0.1, 0.04, 9.7], "1400 to 1600": [1.5, 0.072, 0.0, 0.03, 7.7], "1600 to 1800": [0.1, 0.005, 0.0, 0.02, 0.3], "1800 to 2000": [0.7, 0.03, 0.0, 0.02, 4.6], "2000 to 2200": [0.1, 0.257, 0.0, 0.03, 0.9]}}, "dielectric_response": {"method": "Perturbation theory in r²SCAN+rVV10 by our DFT code, on a shifted 2×2×2 mesh, with the ions' part from the harmonic modes at Γ. One soft mode can dominate that part in a cell, so these are medians over every cell.", "known_error": "These weren't themselves checked against measurements. In 356 oxide cells both constants were a median 2% above those of a method in VASP, whose static constant erred by about 25% against measured oxides. That one was 1.6 to 1.8 times too high for five of nine films with much La or Zr, and only 0.4 to 0.6 of the four highest measured constants, those of Nb₂O₅, SrTa₂O₆, LaLuO₃ and a bismuth borate.", "electronic_dielectric_constant": 2.93, "static_dielectric_constant": 10.4, "mean_born_charges_e": {"B": 1.94, "Ba": 2.64, "N": -2.1, "O": -1.85, "Si": 3.11}}, "notes_on_the_results": {"caution": ["In these cells, as last relaxed in r²SCAN+rVV10 by our DFT code, boron has only two neighbours within 2 Å at 14 of 68 sites. The learned potential's fast quench often leaves such atoms, which a real glass needn't have. In r²SCAN+rVV10, cells with them typically have a harmonic mode at 1,800 to 2,100 cm⁻¹, which cells without them lack."]}, "run_times": ["r²SCAN+rVV10 relaxation, perturbation theory with a field and Allen–Feldman sums in our DFT code, 6 runs (98 to 100 atoms): 459 to 494 s each on 16 vCPUs (AMD EPYC)."]}